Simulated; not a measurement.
{"formula": "NaAg2RhCl8", "space_group": "P-1", "property": "electric field gradients and quadrupole couplings", "method": {"name": "r²SCAN+rVV10", "program": "dft", "known_error": "In our tests on 74 crystals, none a known magnet or with a U, 83 quadrupole couplings lay typically 10% from the measured ones, but small ones can be far off, and in four salts with nearly degenerate d orbitals Fe's Mössbauer splittings were mostly 1.6 to 3 times too large."}, "notes": ["The gradients are for atoms at rest. Vzz is the tensor's principal value of largest size. A coupling is the size of eQVzz/h, for the isotope's tabulated quadrupole moment Q (Stone, IAEA, INDC(NDS)-0833, 2021). A site's number counts its element's sites in the structure's order.", "The gradients are those of the magnetic state, whose order, uneven filling of the orbitals or slight distortion can give a site a gradient or an asymmetry that the structure's symmetry forbids. Where it makes a site's atoms differ, the largest is given. An NQR line leaves out the hyperfine field of that order, which would split it.", "The remaining notes are on the crystal's structure and ground state.", "Without a U, the gap in r²SCAN+rVV10 of a compound with moments on an open d shell can be several times too narrow.", "r²SCAN+rVV10 can choose the wrong magnetic order, or give one to a crystal that really has none."], "caution": "Some of these results are doubtful; see the notes after them.", "values": {"sites": {"Na": {"Vzz_1e21_V_per_m2": 0.66, "asymmetry": 0.79, "isotope": "23Na", "quadrupole_coupling_size_MHz": 1.66, "highest_NQR_line_MHz": 0.913}, "Ag": {"Vzz_1e21_V_per_m2": -7.02, "asymmetry": 0.47}, "Rh": {"Vzz_1e21_V_per_m2": -2.81, "asymmetry": 0.51}, "Cl1": {"Vzz_1e21_V_per_m2": -15.6, "asymmetry": 0.97, "Vzz_axis": "at 89° to its shortest bond (to Rh)", "isotope": "35Cl", "quadrupole_coupling_size_MHz": 30.9, "highest_NQR_line_MHz": 17.7}, "Cl2": {"Vzz_1e21_V_per_m2": -15.3, "asymmetry": 0.87, "Vzz_axis": "at 89° to its shortest bond (to Rh)", "isotope": "35Cl", "quadrupole_coupling_size_MHz": 30.2, "highest_NQR_line_MHz": 16.9}, "Cl3": {"Vzz_1e21_V_per_m2": -15.6, "asymmetry": 0.7, "Vzz_axis": "at 88° to its shortest bond (to Rh)", "isotope": "35Cl", "quadrupole_coupling_size_MHz": 30.8, "highest_NQR_line_MHz": 16.6}, "Cl4": {"Vzz_1e21_V_per_m2": 15.9, "asymmetry": 0.22, "Vzz_axis": "towards a neighbouring Ag", "isotope": "35Cl", "quadrupole_coupling_size_MHz": 31.3, "highest_NQR_line_MHz": 15.8}}}, "structure": {"cell": {"a": 5.915, "b": 6.359, "c": 7.751, "alpha": 92.56, "beta": 93.21, "gamma": 108.54}, "sites": [["Na", "1a", 0, 0, 0], ["Ag", "2i", 0.0025, 0.4885, 0.7516], ["Rh", "1b", 0, 0, 0.5], ["Cl", "2i", 0.2255, 0.2388, 0.306], ["Cl", "2i", 0.2467, 0.224, 0.7318], ["Cl", "2i", 0.2467, 0.7776, 0.4799], ["Cl", "2i", 0.2714, 0.7251, 0.9786]], "relaxed_in": "r²SCAN+rVV10", "starting_structure": "a calculated one from the Alexandria database"}, "ground_state": {"method": "r²SCAN+rVV10", "program": "dft", "energy_above_hull_meV_per_atom": 18, "magnetic_order": "antiferromagnetic"}, "notes_on_the_results": {"notes": ["By Löwdin's projections, Cl1's p orbital along the axis of Vzz holds 1.96 electrons, and the two across it 1.71 each on average; Cl3's p orbital along the axis of Vzz holds 1.95 electrons, and the two across it 1.70 each on average; Cl4's p orbital along the axis of Vzz holds 1.67 electrons, and the two across it 1.93 each on average. These counts move charge from anions to cations, so they compare only between sites with like neighbours, and to about 0.03 electron. In our tests such counts followed large changes of a gradient, but not always those of about 10%.", "Where the asymmetry is near 1, Vzz's sign and axis say little."]}, "run_times": {"this_property": ["r²SCAN+rVV10 single point with electric field gradients (12 atoms, 168 k-points, spin-polarised): 80 s on 16 vCPUs (Intel Xeon).", "r²SCAN+rVV10 single point (12 atoms, 168 k-points, spin-polarised): 62 s on 16 vCPUs (AMD EPYC).", "Together these used 38 vCPU-minutes."]}}